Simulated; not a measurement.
{"formula": "FrGaP", "space_group": "Immm", "property": "optical response and colour of a metal", "method": {"name": "r²SCAN+rVV10", "program": "dft", "known_error": "In our tests on 21 metals, its reflectance near 633 nm missed the measured one by 4 percentage points in the median, but by 19 to 28 in copper, TiN and AuAl₂, and in an earlier test by 38 in VN."}, "notes": ["The spectrum is that of independent particles, without local fields or spin–orbit coupling. The free electrons' damping isn't calculated, but taken as 0.1 eV. The transitions between bands are smeared by 0.1 eV, and their lifetimes, which would smooth peaks and dips, are left out.", "A reflectance is a flat surface's at normal incidence, and the colour is that of its mirror reflection in daylight. They and ε are means over polarisations. The film is free-standing and has that mean ε, and the sunlight is AM1.5G. The sphere is far smaller than the wavelength, and a value for a range is a mean over photon energy. The dip is the lowest clear local minimum from 390 to 750 nm, and its place is only rough.", "The remaining notes are on the crystal's structure and ground state.", "Nearly all the compounds of Fr from which the hull is built are copies of like elements' compounds, so a missing competing phase is likelier than usual."], "caution": "Some of these results are doubtful; see the notes after them.", "structure": {"cell": {"a": 3.856, "b": 9.651, "c": 10.775}, "sites": [["Fr", "4i", 0, 0, 0.1963], ["Ga", "4g", 0, 0.3716, 0], ["P", "4h", 0, 0.2586, 0.5]], "relaxed_in": "r²SCAN+rVV10", "starting_structure": "a guess, made by putting other elements into another crystal's structure, with its cell estimated from like compounds, by learned potentials and a fit to DFT's volumes"}, "values": {"unscreened_plasma_energy_of_free_electrons_eV": null, "polarisation_of_plasmon_and_onset": "none, as they are those of the mean ε", "lowest_plasmon_eV": null, "interband_onset_eV": 0.76, "reflectance_percent": {"450 nm": 26, "550 nm": 23, "633 nm": 22, "650 nm": 21}, "permittivity_at_633_nm": {"ε1": 6.9, "ε2": 2.3}, "dip_in_reflectance": {"wavelength_nm": 740, "reflectance_percent": 20}, "interband_ε2": {"0.5 eV": 0.0, "0.75 eV": 0.87, "1 eV": 3.0, "1.25 eV": 3.4, "1.5 eV": 3.6, "2 eV": 2.3, "3 eV": 4.2, "5 eV": 7.4}, "colour_CIELAB": {"L*": 55, "a*": 0, "b*": -4, "C*": 4}, "sunlight_absorbed_by_an_opaque_piece_percent": 76, "daylight_through_a_10_nm_film_percent": 69, "width_of_hyperbolic_range_eV": 0.05, "absorption_of_a_small_sphere_in_water_um2_per_um3": {"400 to 700 nm": 6.0, "700 to 1350 nm": 3.3}, "mean_interband_ε2_from_800_to_2500_nm": 2.4}, "ground_state": {"method": "r²SCAN+rVV10", "program": "dft", "energy_above_hull_meV_per_atom": 36, "magnetic_order": "none"}, "notes_on_the_results": {"notes": ["In this method it is a semimetal, whose few free carriers depend on how the Fermi level is smeared. Their plasma energy comes out about 1.1 eV (1.5 along a, 1.1 along b and 0.2 along c), which is too rough to count as a value, and the plasmon gets none either.", "Up to 8 eV, the mean ε₂ of the transitions between bands has local peaks of 4.1 at 1.4 eV, 9.7 at 4.0 eV and 5.1 at 7.2 eV. It first reaches 1 at 0.76 eV.", "At 633 nm, depending on the polarisation, it reflects 23% along a, 24% along b and 18% along c, a contrast of 7 points by the unrounded values.", "Between 0.5 and 5 eV, a small sphere of it in water absorbs with its most prominent peak at 1.51 eV, where its cross-section for each volume is 5.5 μm² per μm³ and ε is 3.8 + 5.4i for the polarisation that absorbs most. By 5 eV that cross-section has risen further, to 45. The sphere's plasmon needs ε₁ near −3.5 and a small ε₂.", "From 0.3 eV, the lowest energy that is looked at, to 0.35 eV the crystal is hyperbolic: ε₁ is negative for one polarisation and positive for another, and in both larger in size than ε₂. The loss matters least at 0.30 eV, where ε is −11 + 7.7i along a, −4.5 + 4.2i along b and 4.8 + 0.15i along c. Its upper end is set by the negative ε₁, and just beyond it ε is −4.5 + 4.6i along a."]}, "run_times": {"this_property": ["r²SCAN+rVV10 single point with independent-particle optics (6 atoms, 288 k-points, 54 empty bands, k·p interpolation between the k-points): 29 min on 4 vCPUs (Intel Xeon)."]}}